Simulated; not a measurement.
{"formula": "SrB4O7", "space_group": "Pmn2_1", "property": "vacancy", "of": {"defect": "B vacancy", "site": ["B", "4b", 0.249, 0.8218, 0.9954], "charge": 0}, "method": {"name": "r²SCAN supercell, relaxed in a fixed cell", "program": "dft", "known_error": "In 25 pure metals the vacancy's energy was 0.3 eV from the measured one on average and up to 1.1 eV off, and five vacancies other than O's in compounds with a gap were 0.2 to 1.1 eV too low; no alloy or metallic compound was checked, and of magnetic compounds only two oxides, whose O vacancies were 0.3 and 0.9 eV too high."}, "notes": ["It is in a supercell of 120 atoms that repeats every 9.6 Å.", "In the compound the chemical potential of B is at most its element's, and wherever it is lower, the vacancy costs less by as much.", "Only the neutral defect was calculated, though in a crystal with a gap a charged one may cost less.", "An element's sites are numbered in the order in which the structure lists them.", "The remaining notes are on the crystal's structure and ground state.", "The gap in r²SCAN is typically 20 to 30% too narrow, by our tests."], "caution": "Some of these results are doubtful; see the notes after them.", "values": {"formation_energy_with_its_atom_put_in_its_element_eV": 9.7, "the_same_with_no_atom_moved_eV": 11.56, "element_as": "α-rhombohedral B (space group R-3m)", "change_of_net_moment_muB": 1.0}, "structure": {"cell": {"a": 10.719, "b": 4.429, "c": 4.238}, "sites": [["Sr", "2a", 0, 0.2117, 0], ["B", "4b", 0.1217, 0.674, 0.4707], ["B", "4b", 0.249, 0.8218, 0.9954], ["O", "2a", 0, 0.7722, 0.5766], ["O", "4b", 0.1355, 0.7266, 0.1346], ["O", "4b", 0.1414, 0.357, 0.5421], ["O", "4b", 0.2223, 0.868, 0.6383]], "relaxed_in": "r²SCAN", "starting_structure": "a measured one from the Crystallography Open Database"}, "ground_state": {"method": "r²SCAN", "program": "dft", "energy_above_hull_meV_per_atom": 0, "magnetic_order": "none"}, "notes_on_the_results": {"notes": ["Of the sites that DFT relaxed, the cheapest is B2.", "Relaxing moves the nearest atoms: 4 O by between 0.49 Å inwards and 0.24 Å outwards. That counts only the distance from the site, and the whole move is up to 0.96 Å. The distances that shorten by 0.4 Å or more, to under 3.6 Å, are 1 O–O from 2.45 to 1.34 Å, 1 B–O from 3.23 to 2.33 Å, 1 O–O from 3.04 to 2.47 Å, 1 B–O from 3.84 to 3.20 Å, 1 O–O from 3.81 to 2.89 Å, 1 O–O from 3.81 to 3.29 Å and 1 more, which may include new bonds.", "The crystal's gap in r²SCAN is 8.01 eV, and the vacancy leaves 2.0 electrons in it, about 0.5 eV above the valence band, and 1.0 empty states in it, about 2.5 eV above the valence band, and 2.0 empty states in it, about 6.8 eV above the valence band. Further empty levels lie down to about 0.3 eV under the conduction band, and further filled levels lie up to about 0.2 eV above the valence band.", "Many real oxides, nitrides and halides trap a hole on one or two anions beside a cation's vacancy, and a functional without exact exchange tends to spread it. So such a vacancy's empty levels may lie much deeper in the gap, and nothing here shows that it is a shallow acceptor.", "A learned potential (PET-OMat) gave DFT its first guess. It also pushed the atoms around this vacancy to look for other minima, and the lowest that it reached in that way led DFT to the same energy as another starting structure. From the undistorted crystal, DFT reached the same energy. Eight further starting structures for DFT, on one of the sites, had a new bond between two of the vacancy's anions, or one anion moved into the empty site. Those gave no clearly lower form. Also relaxed: B2 from a starting structure with bonded anions, 0.41 eV higher (its largest move is O's 0.52 Å, its shortest new contact is O–O at 1.48 Å and its highest filled level lies about 0.8 eV above the valence band); B2 from a starting structure with bonded anions, 1.02 eV higher (its largest move is O's 0.87 Å, its shortest new contact is O–O at 1.44 Å and its highest filled level lies about 0.8 eV above the valence band); B2 from a starting structure with bonded anions, 1.08 eV higher (its largest move is O's 1.05 Å, its shortest new contact is O–O at 1.42 Å and its highest filled level lies about 0.8 eV above the valence band); B2 from a starting structure with an anion in the empty site, 1.84 eV higher; B2 from a starting structure with an anion in the empty site, 1.98 eV higher. A further site was relaxed only with that potential, which can't rule out B1."]}, "run_times": {"this_property": ["The learned potential PET-OMat, relaxations of a supercell with a vacancy (119 atoms, 2 defect positions): 2.6 min on 16 vCPUs (AMD EPYC).", "r²SCAN relaxation in a fixed cell, 23 runs (8 k-points): from 33 s (120 atoms, 5 steps) to 1.9 min (119 atoms, spin-polarised, 11 steps) on 16 vCPUs (AMD EPYC), summing to 29 min.", "r²SCAN single point, 25 runs (119 atoms, spin-polarised): from 35 s (8 k-points) to 76 s (18 k-points) on 16 vCPUs (AMD EPYC), summing to 18 min.", "r²SCAN single point, 2 runs (24 atoms): 19 s (40 k-points) and 31 s (90 k-points) on 4 vCPUs (AMD EPYC).", "Together these used 13 vCPU-hours.", "Its runs, timed or not, include those on the perfect crystal, but not any shared ones behind its element's energy."]}}